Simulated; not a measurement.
{"formula": "Sr4MgFe3O12", "space_group": "Im-3m", "property": "surface energy and work function", "of": {"face": "(1 1 0)", "terminations": ["half a plane of O, with 2 O at 0.09 Å and Sr2Fe2O2 at 1.35 Å beneath it as cut", "half a plane of O, with Sr2MgFeO2 at 1.36 Å beneath it as cut"]}, "method": {"name": "r²SCAN on a slab", "program": "dft", "known_error": "In our r²SCAN tests on four faces of Fe and Ni, work functions were 0.25 to 1.0 eV too low, and Fe's mean surface energy matched measurement; other magnets' are untested."}, "notes": ["The slab was started in the crystal's magnetic order, and no other was tried at the face.", "The surface stress is rough: in our test on one face of a metal, it went from 0.8 to 1.9 N/m with the mesh and the thickness.", "The moments are sizes, for each element's outermost atoms, however deep those lie. Each is within a sphere whose radius is about 0.4 of its atom's shortest bond, so a change in that bond at the face changes the value by that alone.", "The cut leaves half of one plane on each side, and a face that ends in a whole plane can have very different values.", "The cut breaks 28.9 Sr–O (2.71 Å), 4.8 Fe–O (1.92 Å) and 4.8 Mg–O (2.04 Å) bonds per nm², for the two new faces together.", "The slab's two sides differ, so its energy and stress are their means, and any pair of numbers is in the order of the terminations.", "The slab's atoms weren't shaken in DFT, so any distortion that orders the orbitals at the face may have been missed. In our tests with a U on six faces whose ions have a choice of orbitals, shaking lowered two surface energies, by 12 and 23%.", "The slab is bare and stoichiometric. A learned potential (PET-OMat) chose its cut and starting positions, from which r²SCAN relaxed it, with its middle held. A reconstruction may have been missed, and no other thickness was tried.", "The remaining notes are on the crystal's structure and ground state.", "Without a U, r²SCAN can turn an insulating oxide or halide with moments into a metal.", "r²SCAN can give a metal moments that are too large, or that the real one lacks, and can choose the wrong order."], "caution": "Some of these results are doubtful; see the notes after them.", "values": {"mean_surface_energy_J_per_m2": 1.28, "work_function_eV": [6.52, 4.63], "mean_tensile_surface_stress_averaged_over_directions_N_per_m": 0.2, "outer_atoms_move_out_from_slab_middle_A": [{"O": -0.36}, {"O": -0.24}], "moment_within_spheres_of_topmost_atoms_μB": [{"Fe": 2.32}, {"Fe": 2.77}], "their_moment_within_spheres_in_the_crystal_μB": [{"Fe": 2.64}, {"Fe": 2.64}]}, "structure": {"cell": {"a": 7.665}, "sites": [["Sr", "8c", 0.25, 0.25, 0.25], ["Mg", "2a", 0, 0, 0], ["Fe", "6b", 0, 0.5, 0.5], ["O", "12d", 0.25, 0, 0.5], ["O", "12e", 0.2659, 0, 0]], "relaxed_in": "r²SCAN", "starting_structure": "a calculated one from the Alexandria database", "slab": {"atoms": 40, "thickness_A": 10.8, "surface_cell": {"a": 6.64, "b": 6.64, "gamma": 109.5}}}, "ground_state": {"method": "r²SCAN", "program": "dft", "energy_above_hull_meV_per_atom": 0, "magnetic_order": "ferromagnetic"}, "notes_on_the_results": {"notes": ["In r²SCAN+U (U = 2.5 eV on Fe) the crystal is a metal. Here it's relaxed and cut without the U, which our slabs keep only for closed shells, or for magnets with a clear gap. The slab's d or f electrons may still have settled in other orbitals than the crystal's, which isn't checked directly.", "Another cut of this face gives 1.22 J/m², as the mean of its two sides."]}, "run_times": {"this_property": ["The learned potential PET-OMat, first guess at the structure, which DFT may not use (20 atoms): 12 s on 4 vCPUs (AMD EPYC).", "The learned potential PET-OMat, screening and relaxations of candidate slabs, 4 runs: from 1.8 min (at most 96 atoms, 1 face) to 5.0 min (at most 164 atoms, 5 faces) on 16 vCPUs, summing to 11 min.", "r²SCAN relaxation in a fixed cell, 5 runs (spin-polarised, cell with vacuum): from 89 s (40 atoms, 36 k-points, 7 steps) to 43 min (80 atoms, 24 k-points, 12 steps) on 16 vCPUs, summing to 68 min.", "r²SCAN single point, 8 runs (spin-polarised): from 46 s (20 atoms, 972 k-points) to 12 min (80 atoms, 45 k-points, cell with vacuum) on 16 vCPUs (AMD EPYC), summing to 32 min.", "Together these used 30 vCPU-hours.", "These runs were for 5 cuts of its faces together."]}}